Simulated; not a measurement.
{"property": "core-level binding energies and their shifts (XPS)", "surface": "fluorinated monoclinic HfO₂(001), with 7.6 bridging F per nm²", "species": "O (oxygen atom), adsorbed whole. It is bonded to 2 Hf and 1 O of the surface.", "structure_from": "r²SCAN+rVV10 in our DFT code relaxed it, after a search with a learned potential. It's the lowest structure found in which the adsorbate stays whole, and its reactions, which may lead lower, weren't searched for. In that functional it lies at -2.00 eV from the clean slab and the free adsorbate.", "series": ["Core levels after adsorption of single atoms on fluorinated monoclinic HfO₂(001), with 7.6 bridging F per nm², changing the element", "Core levels after adsorption of OHx on fluorinated monoclinic HfO₂(001), with 7.6 bridging F per nm², changing the number of H", "Core levels after adsorption of O on monoclinic HfO₂(001), changing how the surface is ended"], "slab": "The slab was cut from the bulk crystal, with 4 trilayers, of which the lowest is held. Water was split on it, at places that were sought with the learned potential PET-MAD and ranked in r²SCAN+rVV10, and each OH was then replaced by F. Its back has the same ending, which is held too. Here its cell has 16 F, 57 O and 32 Hf in all, on 1.06 nm², which makes 0.95 of the added species per nm². A form in which half of the F have changed places with O is lower by about 0.01 eV for each F. The clean face is metastable, as a rearranged form of a slab of 104 atoms lies about 0.2 eV lower in r²SCAN+rVV10.", "definition": "A binding energy is the energy that takes one electron out of that atom's core shell, with the other electrons relaxed and the nuclei held, as in the main line of an X-ray photoelectron spectrum (XPS). It counts from the clean face's vacuum level, with the substrate's own lines held where they are on the clean face, as spectra are aligned in practice. A measured spectrum counts from the sample's Fermi level, and so lies several eV lower, so it's the distances between the lines here, the substrate's included, that compare with one. A shift is this line less the other, so that a positive one is a higher binding energy. Its initial-state part is the change in the depth of the shell's Kohn–Sham level without a hole, and its final-state part is the rest, which is negative where the hole is better screened. Satellites, multiplets and vibrations are left out.", "method": "Plane-wave PAW DFT in VASP 6.6.1, in r²SCAN, HSE06 and PBEsol, all on that one structure, with a cutoff of 450 eV, real-space projectors, Gaussian smearing of 0.05 eV, the Γ point, and the Coulomb kernel cut off across the vacuum. The PAW files are F, O and Hf_sv_GW. Each energy is the difference of two self-consistent total energies, with and without the hole (ΔSCF). The hole is spherical and has no spin, and the rest of the core is frozen. The runs have no spin. The electron leaves the slab. Our own classical correction turns the thin slab, with a hole in every cell, into a thick solid with one hole. It treats the hole as a charge in a layered dielectric (after Komsa and Pasquarello, Phys. Rev. Lett. 110, 095505, 2013), whose permittivity is the slab's own answer to a field in r²SCAN. With a hole the bands' fillings are held, with few or no empty bands, so VASP's warnings of too few bands and of their order are expected. The energy is minimised until a step gains under 3 meV, or for at most 16 steps (twice, if those still gain over 30), in PBEsol from the ground state's orbitals, and then in each other functional from the last one's. That aims at the state which grows out of the ground state, though where the hole pulls an empty level down, electrons can drift into it. Charges are Bader's, from critic2, and count the hole's own. They're only a rough guide to a shift, since a hole makes its atom's basin swell, and the border between two atoms of one element moves easily. So a species' gain of Bader electrons overstates what the hole draws from the slab, most of all where its atom is bonded to the surface. A bond here is a distance within about 0.4 Å of the sum of two covalent radii.", "scale": "The calculation gives only differences, so each functional is made to match one measured line of each element, which no shift depends on: O 1s at 539.9 eV in H2O gas (as given by Ozaki et al., 2016); Hf 4f7/2 at 14.2 eV from the Fermi level in hafnium (as given by the X-Ray Data Booklet), with HSE06 made to match r²SCAN on HfCl4 gas instead. ", "known_errors": "Our lab check was on OH, water and small molecules on oxides, half of them on TiO₂. r²SCAN missed 14 measured shifts between two lines of one element in one sample by 0.30 eV on average, or 11% of their mean size (HSE06 by 0.31 eV and PBEsol by 0.29 eV), and by 1.1 at most, and had the right sign in 14 of the 14 of 0.2 eV or more. It missed 4 distances between lines of unlike elements by 0.34 eV on average, or 0.16% (HSE06 by 0.26 eV and PBEsol by 0.53 eV), and by 0.5 at most. That met our own marks. It had no case like this one, with such a species on this sort of substrate, so these values' errors may be larger. A transition metal's own line in a compound is less sure: r²SCAN missed 6 measured shifts of Ti, Cr, Fe and Co between gases by 0.45 eV on average, or 18% (HSE06 by 0.30 eV). The scale of Hf is set in a metallic crystal, and carries over to other materials less well. On such scales r²SCAN's binding energies of gases were off from measurements by -0.1 to +0.1 eV for Sn, -1.2 to -0.3 eV for Ti, -1.1 to -0.3 eV for Cr, +0.3 to +0.4 eV for Fe and +0.2 to +0.9 eV for Co (at most 0.3%), and no other element was tested. A distance between such a line and another element's has that error too, and shifts between like compounds should be surer. On the molecules by which we chose the PAW files, r²SCAN's shifts differed on average from those of all-electron PySCF, whose whole core relaxes, by 0.03 eV for O (2%; 8 molecules; 0.05 eV in the final-state part alone) and 0.04 eV for Hf (2%; 3 molecules; 0.25 eV in the final-state part alone). In tests on a few insulators and semiconductors, a line moved by 0.03 eV on average and 0.16 at most with the holes twice as far apart, at the same coverage (21 holes, in PBEsol); by 0.03 eV on average and 0.10 at most with a thicker slab (9 holes, in PBEsol); by 0.01 eV on average and 0.08 at most with a finer k-mesh (15 holes, in PBEsol); by 0.03 eV on average and 0.13 at most with a cutoff of 600 eV and exact projectors (9 holes, in r²SCAN). Between our thin slabs of one compound, the distance of the substrate's own lines from each other varies by up to about 0.4 eV (0.7 in SrTiO₃). No shift of a surface species from a free molecule was checked against measurements, and such a one also has the error of the face's vacuum level. The lines are for this coverage, and include the field of the species in the other cells. In three PBEsol tests outside metals, a quarter of the coverage moved a line by 0.14 to 0.37 eV, or 14 to 27% of the species' change to the vacuum level. A line also depends on its structure: bonds 0.02 Å shorter moved one molecule's Hf 4f by 0.22 eV.", "substrate": {"about": "Its own lines are of a hole on one atom near the clean slab's middle, which is only 5 Å under its outermost atoms, moved by their initial-state shifts to the mean of that element's atoms there.", "binding_energy_eV": {"Hf 4f7/2": {"r²SCAN": 22.56, "HSE06": 22.59, "PBEsol": 22.15}, "O 1s": {"r²SCAN": 536.44, "HSE06": 536.48, "PBEsol": 536.52}}, "standard_deviation_of_those_atoms'_levels_in_r²SCAN_eV": {"Hf": 0.04, "O": 0.17}, "electronic_permittivity_in_the_slab's_middle_in_r²SCAN": 4.3, "change_of_the_vacuum_level_from_the_clean_face's_in_r²SCAN_eV": 0.02}, "lines": [{"line": "O 1s", "atom": "O1", "which_is": "O, bonded to O and 2 Hf of the surface", "atoms_like_it_with_itself": 1, "bond_lengths_ang": {"surface O": [1.49], "surface Hf": [2.07, 2.24]}, "height_over_the_clean_face's_outermost_heavy_atom_ang": -0.2, "doubt": "Its energy was slow to settle, probably as electrons drifted into a level that the hole pulls down. So every functional's value may include some or all of that transfer, and a measured line may be split, or lie higher. ", "binding_energy_eV": {"r²SCAN": 538.25, "HSE06": 538.33, "PBEsol": 538.32}, "shifts": [{"from": "the substrate's own line", "eV": {"r²SCAN": 1.81, "HSE06": 1.85, "PBEsol": 1.81}, "initial-state_part_in_r²SCAN_eV": 1.41, "final-state_part_in_r²SCAN_eV": 0.4}, {"from": "free H2O's O bonded to 2 H", "eV": {"r²SCAN": -1.65, "HSE06": -1.57, "PBEsol": -1.58}, "initial-state_part_in_r²SCAN_eV": 2.25, "final-state_part_in_r²SCAN_eV": -3.9}], "in_r²SCAN": {"bader_charge_without_and_with_the_hole_e": [-0.63, -0.35], "species'_gain_of_bader_electrons_with_the_hole": 0.72, "correction_for_the_hole's_images_already_included_eV": 2.88}}, {"line": "Hf 4f7/2", "atom": "Hf2", "which_is": "surface Hf bonded to 5 O and 2 F, and to O of the species", "atoms_like_it_with_itself": 1, "bond_lengths_ang": {"O": [2.09, 2.16, 2.19, 2.25, 2.27], "F": [2.1, 2.14], "species O": [2.07]}, "height_over_the_clean_face's_outermost_heavy_atom_ang": -1.4, "binding_energy_eV": {"r²SCAN": 23.02, "HSE06": 23.06, "PBEsol": 22.57}, "shifts": [{"from": "the substrate's own line", "eV": {"r²SCAN": 0.45, "HSE06": 0.48, "PBEsol": 0.42}, "initial-state_part_in_r²SCAN_eV": 0.2, "final-state_part_in_r²SCAN_eV": 0.25}], "in_r²SCAN": {"bader_charge_without_and_with_the_hole_e": [2.68, 2.84], "correction_for_the_hole's_images_already_included_eV": 2.78}}, {"line": "O 1s", "atom": "O3", "which_is": "surface O bonded to 2 Hf, and to O of the species", "atoms_like_it_with_itself": 1, "bond_lengths_ang": {"Hf": [2.03, 2.25], "species O": [1.49]}, "height_over_the_clean_face's_outermost_heavy_atom_ang": 0.0, "doubt": "Its energy was slow to settle, probably as electrons drifted into a level that the hole pulls down. So every functional's value may include some or all of that transfer, and a measured line may be split, or lie higher. ", "binding_energy_eV": {"r²SCAN": 538.29, "HSE06": 538.36, "PBEsol": 538.37}, "shifts": [{"from": "the substrate's own line", "eV": {"r²SCAN": 1.85, "HSE06": 1.88, "PBEsol": 1.86}, "initial-state_part_in_r²SCAN_eV": 1.42, "final-state_part_in_r²SCAN_eV": 0.43}], "in_r²SCAN": {"bader_charge_without_and_with_the_hole_e": [-0.63, -0.35], "correction_for_the_hole's_images_already_included_eV": 2.89}}, {"line": "Hf 4f7/2", "atom": "Hf4", "which_is": "surface Hf bonded to 4 O and 2 F, and to O of the species", "atoms_like_it_with_itself": 1, "bond_lengths_ang": {"O": [2.03, 2.04, 2.11, 2.16], "F": [2.07, 2.08], "species O": [2.24]}, "height_over_the_clean_face's_outermost_heavy_atom_ang": -1.1, "binding_energy_eV": {"r²SCAN": 23.06, "HSE06": 23.12, "PBEsol": 22.62}, "shifts": [{"from": "the substrate's own line", "eV": {"r²SCAN": 0.5, "HSE06": 0.53, "PBEsol": 0.47}, "initial-state_part_in_r²SCAN_eV": 0.15, "final-state_part_in_r²SCAN_eV": 0.35}], "in_r²SCAN": {"bader_charge_without_and_with_the_hole_e": [2.67, 2.84], "correction_for_the_hole's_images_already_included_eV": 2.8}}], "agreement_of_the_functionals": {"shifts_whose_sign_they_agree_on": 5, "shifts_whose_sign_they_disagree_on": 0, "their_mean_span": "0.05 eV, or 4% of the shifts' mean size"}, "clean_face's_top_atoms'_binding_energies_in_r²SCAN_eV": ["Hf bonded to 4 O and 2 F, 1.1 Å deep: 22.73", "O bonded to 2 Hf, 0.2 Å deep: 535.68", "Hf bonded to 5 O and 2 F, 1.4 Å deep: 22.87", "O bonded to 3 Hf, 1.7 Å deep: 536.38", "O bonded to 4 Hf, 2.5 Å deep: 536.84"], "structure": {"about": "In Å, with z along the outward normal. The atoms with lines are numbered, and the rest of the species and the slab's nearest atoms follow.", "cell_ang": [[10.179, 0.0, 0.0], [0.0, 10.368, 0.0], [0.0, 0.0, 21.0]], "atoms": ["O1 0.00 0.00 0.00", "Hf2 -0.28 1.64 -1.22", "O3 1.29 0.74 0.11", "Hf4 1.81 -0.91 -0.95", "O 3.22 0.39 -1.66", "F 0.87 -2.35 0.19", "F 3.44 -2.13 -0.50", "O -1.96 0.49 -1.63", "F 0.56 3.03 0.12", "O 1.23 -2.41 -2.31", "F -1.78 2.97 -0.46", "O -1.10 2.42 -3.06", "O 0.79 0.13 -2.54", "O 1.26 2.76 -2.31", "F -1.64 -2.13 -0.45", "F 3.34 2.96 -0.45", "Hf 2.38 1.22 -3.50", "Hf -2.72 1.23 -3.50", "Hf -0.26 -3.55 -1.21", "Hf 1.79 4.30 -0.98", "Hf 0.13 -1.40 -3.94", "Hf 0.14 3.78 -3.94", "Hf -3.29 -0.89 -0.99"]}, "run_times": ["the ground state of a slab in VASP, in PBEsol and then r²SCAN and then HSE06, with its answer to a field (105 atoms): 1,494 s on 16 vCPUs (Intel Xeon).", "a core hole of a slab in VASP, in PBEsol and then r²SCAN and then HSE06, 4 runs (105 atoms): 1,411 to 1,915 s each on 16 vCPUs (AMD EPYC, Intel Xeon)."]}